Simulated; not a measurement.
{"formula": "Ca2CdTeO6", "space_group": "P2_1/c", "property": "Bader charges", "method": {"name": "r²SCAN, with Bader's analysis of the density", "program": "our DFT code", "known_error": "In our tests on over 100 crystals, our DFT code's and VASP's mean charges of an element differed by 0.01 e in the median, and by about 0.3 e at most, in perchlorates, where our DFT code's match a calculation with all the electrons."}, "notes": ["A Bader charge is not an oxidation state: in a salt it's usually smaller, and in an alloy it also counts how the atoms share the space.", "Our own script averages the atoms' charges, and gives any maximum of the density on a bond between two like atoms of a non-metal or metalloid to those atoms.", "The values leave out spin–orbit coupling.", "The remaining notes are on the crystal's structure and ground state.", "The gap in r²SCAN is typically 20 to 30% too narrow, by our tests."], "structure": {"cell": {"a": 5.541, "b": 5.798, "c": 9.644, "beta": 124.38}, "sites": [["Ca", "4e", 0.2279, 0.058, 0.7452], ["Cd", "2a", 0, 0, 0], ["Te", "2d", 0.5, 0, 0.5], ["O", "4e", 0.1656, 0.1772, 0.4503], ["O", "4e", 0.2608, 0.7247, 0.4296], ["O", "4e", 0.3885, 0.0547, 0.2733]], "relaxed_in": "r²SCAN", "starting_structure": "a calculated one from the Open Quantum Materials Database"}, "values": {"mean_charges_e": {"Ca": 1.62, "Cd": 1.35, "Te": 3.41, "O": -1.33}, "mean_basin_volumes_Å3": {"Ca": 11.8, "Cd": 13.9, "Te": 8.4, "O": 13.7}}, "ground_state": {"method": "r²SCAN", "program": "our DFT code", "energy_above_hull_meV_per_atom": 0, "magnetic_order": "none"}, "run_times": {"this_property": ["Our DFT code, r²SCAN single point with Bader charges (20 atoms, 150 k-points): 14 s on 16 vCPUs (AMD EPYC)."]}}